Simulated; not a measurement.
{"formula": "Li3NbO4", "space_group": "I-43m", "property": "point defect", "of": {"defect": "Er on Li's site"}, "method": {"name": "HSE06 supercell at one k-point, with the atoms relaxed from where r²SCAN left them after a search in PBEsol, and corrected for its size, with r²SCAN's changes of energy in a larger supercell of 256 atoms, with the 4f electrons of Er held in the core, as many as Er³⁺ has", "program": "VASP 6.6.1, with our DFT code for the band gap and the permittivities, and pydefect 0.10.1 for the correction", "known_error": "This sort of defect wasn't checked systematically, but donors' levels deeper than 0.1 eV were 0.3 eV from measured ones on average, and anion vacancies' 0.5 eV; any level at which the 4f shell of Er gains or loses an electron is missing, and so is any charge that needs one; those tests had no larger supercell and no relaxation in the hybrid."}, "notes": ["The 4f electrons of Er are held in the core, so any band edge, level or trapping that they would bring is left out.", "Only the nearest neighbours are listed, so longer bonds may be left out.", "The remaining notes are on the crystal's structure and ground state.", "In a wide-gap oxide of Ti, V, Nb, Ta, Mo or W, the gap in r²SCAN is typically 0 to 15% below the measured edge of absorption, by our tests."], "caution": "Some of these results are doubtful; see the notes after them.", "values": {"host_band_gap_eV": 5.64, "stable_charges": null, "transition_levels": [{"charges": "+2/+1", "above_valence_band_eV": 4.21, "below_conduction_band_eV": 1.43}, {"charges": "+1/0", "above_valence_band_eV": 4.57, "below_conduction_band_eV": 1.07}, {"charges": "0/-1", "above_valence_band_eV": 4.87, "below_conduction_band_eV": 0.77}, {"charges": "-1/-2", "above_valence_band_eV": null, "below_conduction_band_eV": null}], "capture_of_a_carrier": {"charge_before": 1, "captures": "hole", "zero_phonon_line_eV": 4.21, "relaxation_energy_eV": 1.17, "mean_phonon_energy_meV": 75, "huang_rhys_factor": 15.5, "classical_barrier_to_nonradiative_capture_eV": 1.97, "emission_peak_if_radiative_eV": 3.04, "emission_width_at_300_K_eV": 0.74}}, "structure": {"cell": {"a": 8.397}, "sites": [["Li", "24g", 0.1211, 0.1211, 0.3937], ["Nb", "8c", 0.3594, 0.3594, 0.3594], ["O", "8c", 0.1134, 0.1134, 0.1134], ["O", "24g", 0.123, 0.123, 0.6372]], "relaxed_in": "r²SCAN", "starting_structure": "a measured one from the Crystallography Open Database"}, "ground_state": {"method": "r²SCAN", "program": "our DFT code", "energy_above_hull_meV_per_atom": 0, "magnetic_order": "none"}, "notes_on_the_results": {"notes": ["Charges from +2 to −2 were calculated, in a supercell of 128 atoms whose images lie 11.9 Å apart. There, at one mean-value k-point, away from Γ, VASP relaxed 32 defect structures with PBEsol, and then, with r²SCAN, the best at each charge that the defect held. A relaxation stops, often at its first step in the second functional, once it is predicted to gain under 4 meV more in the first or 8 meV in the second, and that gain is counted. One that runs out of steps may have up to 50 meV left. The size correction (after Kumagai and Oba) uses a static permittivity of 17.3.", "VASP then relaxed the perfect cell and five of the defect's structures in HSE06, on the same lattice. The perfect cell's atoms moved by up to 0.02 Å, which gained 0.21 eV, and the defect's structures were given the same moves beforehand. The valence-band top is the perfect cell's highest level, moved by r²SCAN's step from its k-point to the true top. The gap of 5.64 eV is HSE06's by our DFT code on r²SCAN's structure, plus the 0.13 eV by which relaxing widened it at the cell's k-point.", "The study in r²SCAN has these doubts. At a charge of −2, but for the move of the conduction-band bottom to HSE06's, electrons are bound hardly more deeply than in the perfect crystal, if at all, and may lie on the host. So that charge isn't counted. The charge −1 misses being stable by 0.23 eV. But its electron is taken to move with the conduction-band bottom from r²SCAN to HSE06, which adds 0.32 eV, while those at −2 aren't, in much the same structure. So it may be stable, and its energy and levels aren't settled. Whether a charge more negative than 0 is stable isn't known, since that turns on an energy that this method can't give. The hybrid started only from its structures, so a level beside a charge of −2 isn't settled here either.", "With r²SCAN, VASP also relaxed the states that are stable or nearly so in a larger supercell, of 256 atoms whose images lie 14.5 Å apart, and corrected them likewise. That changed their energies by −0.06 eV at +2, −0.02 eV at +1, +0.02 eV at 0, −0.04 eV at −1 and +0.01 eV at −2. HSE06 wasn't run in that cell, and its energies at those charges are given the same changes.", "As the Fermi level rises through the gap, the defect's charge seems to go from +2 to +1, then 0, then −1, then −2. (+2/+1) lies 4.21 eV above the valence-band top and 1.43 eV below the conduction-band bottom. (+1/0) lies 4.57 eV above the valence-band top and 1.07 eV below the conduction-band bottom. (0/−1) lies 4.87 eV above the valence-band top and 0.77 eV below the conduction-band bottom. (−1/−2) isn't settled, and came out 5.01 eV above the valence-band top and 0.63 eV below the conduction-band bottom.", "Counting from the valence-band top, the study from r²SCAN's energies, in HSE06's gap of 5.51 eV on r²SCAN's structure, has (+2/+1) at 4.26 eV; (+1/0) at 4.56 eV; (0/−2) at 4.96 eV. Not all of that study's levels are settled.", "At a charge of +2, it has 6 O at 2.12 to 2.27 Å, where Li had 6 O at 2.05 to 2.37 Å. At a charge of +1, with one unpaired electron and 77% of the atoms' spin on one Nb, it has 6 O at 2.13 to 2.26 Å, where Li had 6 O at 2.05 to 2.37 Å. At a charge of 0, it has 6 O at 2.13 to 2.25 Å, where Li had 6 O at 2.05 to 2.37 Å. At a charge of −1, with one unpaired electron and 71% of the atoms' spin on one Nb, it has 6 O at 2.14 to 2.23 Å, where Li had 6 O at 2.05 to 2.37 Å. At a charge of −2, it has 6 O at 2.14 to 2.25 Å, where Li had 6 O at 2.05 to 2.37 Å.", "The defect's own relaxation in HSE06 gained 0.01 eV at +2, 0.05 eV at +1, 0.02 eV at 0, 0.18 eV at −1 and 0.07 eV at −2.", "At a charge of +1 the defect can capture a hole from the valence-band top, which frees 4.21 eV. The atoms then move, by 1.8 amu^½ Å in mass-weighted distance, and give 1.17 eV to phonons, so the emission peaks at 3.04 eV. Of that relaxation, 0.34 eV is the correction for the cell's size, mostly for the ions' polarisation beyond it. The motion and its forces are only those within the cell. By the forces that set off that motion, the phonons' mean energy is 75 meV, and so the Huang–Rhys factor is 16. That makes the band 0.70 eV wide at half its height in the cold, and 0.74 eV at 300 K. The two states' parabolas cross 2.0 eV up, which is the classical barrier to capture without light. Any error in HSE06's gap passes into these energies. Stiff modes rule the phonons' mean energy, so the Huang–Rhys factor is a lower bound. This isn't the light of a transition within Er's own d or f shells, which wasn't calculated. In our one test, HSE06 put the emission of C in GaN 0.6 eV too low.", "In the study in r²SCAN, the last electron at a charge of −1 is bound hardly more deeply, if at all, than one that traps itself in the perfect crystal, which gains 0.64 eV with its self-interaction avoided. So it may belong or pass to the host, and that charge may not be stable. In such a compound of Nb, HSE06's gap may be too wide as well as too narrow, and the levels' depths err with it."]}, "run_times": {"this_property": ["Our DFT code, r²SCAN single point (32 atoms, 32 k-points): 11 s on 4 vCPUs (AMD EPYC).", "Our DFT code, HSE06 single point with band energies (32 atoms, 3×3×3 k-mesh, bands at 3 k-points): 59 s on 16 vCPUs (AMD EPYC).", "Our DFT code, r²SCAN single point with band energies (32 atoms, 4×4×4 k-mesh, bands at 4 k-points): 7 s on 4 vCPUs (AMD EPYC).", "Our DFT code, r²SCAN DFPT Γ-point phonons, permittivity and Born charges with their ground state (32 atoms, 32 k-points, further k-points of its own for the field's response): 29 s on 16 vCPUs (AMD EPYC).", "pydefect, finite-size charge corrections, 34 runs: 2 to 4 s each on 4 vCPUs (AMD EPYC), summing to 79 s.", "Its runs, timed or not, include those on the perfect crystal, and the semilocal search for the defect's structures."]}}